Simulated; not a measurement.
{"formula": "Ag(HF2)2", "space_group": "Fddd", "property": "band gap", "method": {"name": "HSE06, without phonons or spin–orbit coupling", "program": "dft", "known_error": "We have no test on such magnets, and in our tests on 44 magnetic insulators of 3d metals HSE06 missed the measured gap by 0.7 eV on average."}, "notes": ["Whether the gap is direct is judged in the zone of the magnetic cell, which is twice as large as the crystal's primitive cell and folds its bands.", "The remaining notes are on the crystal's structure and ground state.", "A non-collinear magnetic order, of which none was calculated, may be lower.", "r²SCAN+rVV10 can choose the wrong magnetic order, or give one to a crystal that really has none."], "caution": "The crystal's structure or ground state is in some doubt; see the notes after the results.", "values": {"band_gap_eV": 3.13, "gap_type": "direct", "least_direct_gap_eV": 3.13, "sizes_of_the_largest_moments_within_atomic_spheres_μB": {"Ag": 0.64}}, "structure": {"origin_choice": 2, "cell": {"a": 5.217, "b": 10.018, "c": 11.518}, "sites": [["Ag", "8a", 0.125, 0.125, 0.125], ["H", "16g", 0.125, 0.125, 0.5026], ["F", "32h", 0.0904, 0.3595, 1.0041]], "relaxed_in": "r²SCAN+rVV10", "starting_structure": "a calculated one, made by putting other elements into a structure from the Materials Project or the Crystallography Open Database and relaxing it with the learned potential PET-OMat"}, "ground_state": {"method": "r²SCAN+rVV10", "program": "dft", "energy_above_hull_meV_per_atom": 51, "band_gap_eV": 1.28, "magnetic_order": "antiferromagnetic"}, "notes_on_the_results": {"notes": ["The remaining notes are on the crystal's structure and ground state.", "In its magnetic order, a distortion strains the crystal by up to 1.7% and shifts atoms by up to 0.06 Å, which is averaged out in the structure that is given."]}, "run_times": {"this_property": ["HSE06 single point with band energies (28 atoms, 24 k-points, bands at 6 k-points, spin-polarised): 36 s on 16 vCPUs (AMD EPYC)."]}}